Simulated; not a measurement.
{"formula": "Rb2RuF6", "space_group": "P-3m1", "property": "relaxed structure and formation energy", "method": {"name": "r²SCAN", "program": "dft", "known_error": "On oxides and halides in our tests, it missed measured formation enthalpies by 0.07 eV per atom and volumes by 1% on average. Its competing phases and elements may have used any of our builds. Put on one zero, their energies agreed within 0.13 meV per atom in nine of ten, but about one magnetic run in fifty ended in another state."}, "notes": ["A learned potential took the relaxation's first steps, and DFT finished it. No distortion of lower symmetry was looked for, except any that an order of spins or orbitals brings, so the crystal may be unstable against one.", "The hull is built from a list of measured and predicted phases of these elements, in the same method. Most of those were relaxed by a learned potential and then loosely by DFT, which in a few left the potential's cell as it was.", "In our tests the cohesive energies of 22 transition metals missed by 0.4 eV per atom on average, and a compound carries its elements' errors in proportion.", "The formation energy is relative to bcc Rb, hcp Ru and F₂ molecules.", "Its gap is called direct or indirect in the zone of the magnetic cell, which is 4 times as large as the crystal's primitive cell and folds its bands.", "The calculation leaves out spin–orbit coupling, which is strong on Ru, and can change or remove the moments, and with them the order and any gap.", "r²SCAN can choose the wrong magnetic order, or give one to a crystal that really has none."], "caution": "Some of these results are doubtful; see the notes after them.", "structure": {"cell": {"a": 5.929, "c": 4.787}, "sites": [["Rb", "2d", "1/3", "2/3", 0.2916], ["Ru", "1a", 0, 0, 0], ["F", "6i", 0.1561, 0.8439, 0.7757]], "relaxed_in": "r²SCAN", "before_relaxation": {"source": "a calculated one, made by putting other elements into a structure from the Materials Project or the Crystallography Open Database and relaxing it with the learned potential PET-OMat", "space_group": "P-3m1", "cell": {"a": 6.07, "c": 4.882}, "sites": [["Rb", "2d", "1/3", "2/3", 0.2959], ["Ru", "1a", 0, 0, 0], ["F", "6i", 0.1551, 0.8449, 0.7805]]}}, "values": {"formation_energy_eV_per_atom": -2.604, "energy_above_hull_meV_per_atom": 0, "cohesive_energy_eV_per_atom": 4.06, "band_gap_eV": 0.67, "gap_is_direct": false, "least_direct_gap_eV": 0.69, "density_g_per_cm3": 4.4, "volume_Å3_per_atom": 16.19, "magnetic_order": "antiferromagnetic", "kind_of_order_is_decided_in_this_method": false, "net_moment_μB_per_formula_unit": 0.0, "dimensions_of_bonding": 3, "is_polar": false, "nearest_neighbours_Å": {"Ru–F": 1.93, "Rb–F": 2.95}, "neighbours": {"Rb": "12 F (3 at 2.95, 6 at 2.98 and 3 at 3.07 Å) [RbF₁₂ anticuboctahedron]", "Ru": "6 F at 1.93 Å [RuF₆ octahedron]", "F": "1 Ru at 1.93 Å and 4 Rb (1 at 2.95, 2 at 2.98 and 1 at 3.07 Å)"}, "shortest_distances_of_other_pairs_Å": {"Rb–Ru": 3.7, "Rb–Rb": 3.96}, "lowest_mixture_of_other_formulas": [{"formula": "Rb3RuF6", "space_group": "P-1", "share_of_atoms": 0.556, "formation_energy_eV_per_atom": -2.603, "structure_is_from": "Alexandria"}, {"formula": "RbRuF6", "space_group": "R-3", "share_of_atoms": 0.444, "formation_energy_eV_per_atom": -2.395, "structure_is_from": "our own calculations"}], "energy_above_that_mixture_meV_per_atom": -93}, "notes_on_the_results": {"notes": ["Another structure of this formula, one built by analogy with a form of Li₂RuF₆, in space group P4_2/mnm, lies 58 meV per atom above the crystal.", "The relaxed crystal is itself among the listed phases, one from OQMD.", "The magnetic order is undecided, since the lowest states are too close to rank with confidence.", "The gap depends on the order: in r²SCAN and on the same k-points, another state, with a net moment of 2.0 μB per formula unit, has a gap that is 0.10 eV narrower.", "In its magnetic order, a distortion strains the crystal by up to 1.2% and shifts atoms by up to 0.04 Å, which is averaged out in the structure that is given. Before that averaging, Ru has 6 F (4 at 1.92 and 2 at 1.95 Å).", "Without a U, the gap in r²SCAN of a compound with moments on an open d shell can be several times too narrow."]}, "run_times": {"relaxation_and_ground_state": ["The learned potential PET-MAD, first guess at the structure, which DFT may not use (9 atoms): 9 s on 4 vCPUs (Intel Xeon).", "r²SCAN single point, 6 runs (9 atoms, spin-polarised): from 12 s (80 k-points) to 36 s (384 k-points, light settings) on 4 vCPUs (Intel Xeon), summing to 1.9 min.", "r²SCAN single point, 2 runs (spin-polarised): 7 s (18 atoms, 144 k-points, light settings) and 16 s (9 atoms, 825 k-points) on 16 vCPUs (Intel Xeon).", "r²SCAN relaxation (9 atoms, 384 k-points, spin-polarised, 5 steps): 29 s on 16 vCPUs (Intel Xeon).", "r²SCAN single point, 3 runs (9 atoms, light settings): from 7 s (243 k-points) to 13 s (150 k-points, spin-polarised) on 4 vCPUs (Intel Xeon), summing to 32 s.", "r²SCAN single point, 7 runs (spin-polarised): from 7 s (9 atoms, 256 k-points) to 75 s (36 atoms, 96 k-points, light settings) on 16 vCPUs (Intel Xeon), summing to 3.8 min.", "r²SCAN relaxation, 4 runs (spin-polarised): from 11 s (9 atoms, 120 k-points, 7 steps) to 2.2 min (36 atoms, 96 k-points, 2 steps) on 16 vCPUs (Intel Xeon), summing to 4.2 min.", "r²SCAN single point with band energies, 2 runs (36 atoms, 96 k-points, spin-polarised): 99 s (bands at 60 k-points) and 2.8 min (bands at 154 k-points) on 16 vCPUs (Intel Xeon).", "Together these used 3.7 vCPU-hours."]}}